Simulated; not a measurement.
{"formula": "SrEuGeSe4", "space_group": "Ama2", "property": "orbital make-up of the electronic states", "method": {"name": "r²SCAN+rVV10, with Löwdin's projections of the states", "program": "our DFT code", "known_error": "In our tests on 61 crystals, our DFT code and VASP agreed within 0.05 eV on a centre and 1 point on a share nine times in ten, but another choice of orbitals often changes a share by 10 to 60% of itself, and typically moves a centre by 0.1 eV, or by 0.3 for an early metal's d and 0.7 for a metal's p."}, "notes": ["Our DFT code projects the states on free atoms' orbitals, made orthogonal by Löwdin's method, and our own script averages over energy, so counts and shares are approximate.", "A shell's centre is the mean energy of the middle 80% of its filled states, over all its element's atoms, and its marks are the means around their 10% and 90% points. Its count includes its share of the bonds, so a formally empty shell has one too.", "Energies are from the valence-band top, and states are counted down to −12 eV, or −17 for Eu 5d, Ge 4s, Ge 4p and Se 4p. A shell may have gaps between its marks, so its centre is a mean and needn't be a level. Weight in a distant band can pull a mark far out, and the centre too.", "The shares of the highest filled and the lowest empty state are means over any states that are degenerate with them. Those within 0.3 eV can differ, since a flatter band nearby can outweigh that state.", "The rest of the states lies in shells that aren't named, such as most elements' outer s, or in no orbital, as between the atoms. Most metals' empty p shells aren't projected on, so their neighbours' counts and shares take in part of that weight.", "The empty d shell of Sr is projected on for the shares, and not for the counts.", "The d shells of Sr and Eu are wide enough to take in part of the neighbours' states, so their weight in the filled states can be too high.", "These states are calculated without spin–orbit coupling, which would split Eu 4f and Se 4p.", "The remaining notes are on the crystal's structure and ground state.", "r²SCAN can make the volume of a compound of divalent Eu 5% too small.", "r²SCAN puts europium's filled 4f states too high, so the real gap may be much wider than r²SCAN's.", "r²SCAN+rVV10 can choose the wrong magnetic order, or give one to a crystal that really has none."], "caution": "The crystal's structure or ground state is in some doubt; see the notes after the results.", "values": {"filled_shells": {"Eu 5d": {"electrons_per_atom": 1.3, "centre_eV": null, "lower_mark_eV": null, "upper_mark_eV": -2.4}, "Eu 4f": {"electrons_per_atom": 7.0, "centre_eV": -0.07, "lower_mark_eV": -0.1, "upper_mark_eV": 0.0}, "Ge 4s": {"electrons_per_atom": 1.3, "centre_eV": -10.78, "lower_mark_eV": -15.1, "upper_mark_eV": -8.0}, "Ge 4p": {"electrons_per_atom": 2.2, "centre_eV": null, "lower_mark_eV": null, "upper_mark_eV": -3.9}, "Se 4p": {"electrons_per_atom": 4.7, "centre_eV": -3.52, "lower_mark_eV": -5.8, "upper_mark_eV": -2.3}}, "shares_within_0.3_eV_of_the_valence_band_top_percent": {"Eu 4f": 98, "Se 4p": 1}, "shares_within_0.3_eV_of_the_conduction_band_bottom_percent": {"Se 4p": 37, "Ge 4s": 33, "Eu 5d": 11, "Eu 4f": 7, "Sr 4d": 7, "the rest": 4}, "shares_of_the_highest_filled_state_percent": {"Eu 4f": 97, "Se 4p": 2, "Eu 5d": 1}, "shares_of_the_lowest_empty_state_percent": {"Ge 4s": 31, "Se 4p": 30, "Eu 4f": 20, "Eu 5d": 10, "Sr 4d": 7, "the rest": 3}}, "structure": {"cell": {"a": 10.241, "b": 10.491, "c": 7.345}, "sites": [["Sr", "4a", 0, 0, 0], ["Eu", "4b", 0.25, 0.1967, 0.4468], ["Ge", "4b", 0.25, 0.2758, 0.9661], ["Se", "4b", 0.25, 0.0772, 0.8086], ["Se", "4b", 0.25, 0.4359, 0.7387], ["Se", "8c", 0.0595, 0.2823, 0.1486]], "relaxed_in": "r²SCAN+rVV10", "starting_structure": "a calculated one, made by putting other elements into a structure from the Materials Project or the Crystallography Open Database and relaxing it with the learned potential PET-OMat"}, "ground_state": {"method": "r²SCAN+rVV10", "program": "our DFT code", "energy_above_hull_meV_per_atom": 19, "magnetic_order": "antiferromagnetic", "kind_of_order_is_decided_in_this_method": false}, "notes_on_the_results": {"notes": ["Part of Eu 5d lies far down, among the s bands, which pull its lower mark down to −14.0 eV, and can pull its centre too, which comes out at −5.40 eV, so neither is given as a value.", "Part of Ge 4p lies far down, among the s bands, which pull its lower mark down to −13.8 eV, and can pull its centre too, which comes out at −6.91 eV, so neither is given as a value.", "The remaining notes are on the crystal's structure and ground state.", "The magnetic order is undecided, since the lowest states are too close to rank with confidence."]}, "run_times": {"this_property": ["Our DFT code, r²SCAN+rVV10 single point with density of states, 2 runs (28 atoms, 36 k-points, 288-point k-mesh for the density of states, spin-polarised): 5.4 to 12 min each on 16 vCPUs.", "Of these, the runs added for the analysis of the shells (methods run: r²SCAN+rVV10) used 3.1 vCPU-hours.", "Of these, the runs added for the analysis of the band edges (methods run: r²SCAN+rVV10) used 87 vCPU-minutes.", "A calculation may also rest on runs that weren't added for it."]}}